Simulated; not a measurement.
{"formula": "La12Y3Sc", "space_group": "P4/mmm", "property": "Bader charges", "method": {"name": "r²SCAN, with Bader's analysis of the density", "program": "our DFT code", "known_error": "In our tests on over 100 crystals, our DFT code's and VASP's mean charges of an element differed by 0.01 e in the median, and by about 0.3 e at most, in perchlorates, where our DFT code's match a calculation with all the electrons."}, "notes": ["Sites are numbered by element in the order of the structure's list, and are given only where an element's atoms differ by 0.05 e or more.", "A Bader charge is not an oxidation state: in a salt it's usually smaller, and in an alloy it also counts how the atoms share the space.", "Our own script averages the atoms' charges, and gives any maximum of the density on a bond between two like atoms of a non-metal or metalloid to those atoms.", "Electrons between the atoms, as in an electride, count as an atom's unless the density has a maximum there.", "The remaining notes are on the crystal's structure and ground state.", "r²SCAN can give a metal moments that are too large, or that the real one lacks, and can choose the wrong order."], "caution": "The crystal's structure or ground state is in some doubt; see the notes after the results.", "values": {"mean_charges_e": {"La": 0.01, "Y": 0.03, "Sc": -0.22}, "charges_of_unlike_sites_e": {"La1": 0.02, "La2": -0.02, "La3": 0.04, "La4": -0.03, "La5": 0.05}, "mean_basin_volumes_Å3": {"La": 37.7, "Y": 34.8, "Sc": 32.7}, "electrons_outside_the_atoms_per_formula_unit": 0.02}, "structure": {"cell": {"a": 5.286, "c": 21.129}, "sites": [["La", "1a", 0, 0, 0], ["La", "1b", 0, 0, 0.5], ["La", "2g", 0, 0, 0.2519], ["La", "4i", 0, 0.5, 0.126], ["La", "4i", 0, 0.5, 0.3786], ["Y", "1c", 0.5, 0.5, 0], ["Y", "2h", 0.5, 0.5, 0.2513], ["Sc", "1d", 0.5, 0.5, 0.5]], "relaxed_in": "r²SCAN", "starting_structure": "a calculated one from the Alexandria database"}, "ground_state": {"method": "r²SCAN", "program": "our DFT code", "energy_above_hull_meV_per_atom": 8, "magnetic_order": "antiferromagnetic"}, "notes_on_the_results": {"notes": ["The density has maxima away from the nuclei, whose 0.02 electrons per formula unit belong to no atom.", "The remaining notes are on the crystal's structure and ground state.", "In its magnetic order, a distortion shifts atoms by up to 0.04 Å, which is averaged out in the structure that is given."]}, "run_times": {"this_property": ["Our DFT code, r²SCAN single point with Bader charges, with its SCF unconverged (32 atoms, 200 k-points, spin-polarised): 46 min on 16 vCPUs (AMD EPYC).", "Our DFT code, r²SCAN single point with Bader charges (32 atoms, 200 k-points, spin-polarised): 40 min on 32 vCPUs (AMD EPYC).", "Together these used 33 vCPU-hours."]}}